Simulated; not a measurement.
{"formula": "Ba2MgAu3Ga4", "space_group": "P-4m2", "property": "plasma frequency and Fermi velocity", "method": {"name": "r²SCAN", "program": "The DFT code and BoltzTraP2 26.3.1", "known_error": "In our tests on 28 metals, its plasma frequencies missed the measured ones by 13% in the median and were mostly too high, most of all in the magnets Fe and FeSn, at 1.7 and 2.6 times the measured."}, "notes": ["BoltzTraP2 interpolated the bands from 594 irreducible k-points. The sums over the Fermi surface are at 300 K, without spin–orbit coupling. The plasma frequency is Drude's, unscreened. All electrons are taken to have one mean free path λ, which isn't calculated. Correlations that make electrons heavier are left out."], "structure": {"cell": {"a": 4.602, "c": 10.991}, "sites": [["Ba", "2g", 0, 0.5, 0.2568], ["Mg", "1a", 0, 0, 0], ["Au", "1b", 0.5, 0.5, 0], ["Au", "2g", 0, 0.5, 0.6213], ["Ga", "1c", 0.5, 0.5, 0.5], ["Ga", "1d", 0, 0, 0.5], ["Ga", "2g", 0, 0.5, 0.8642]], "relaxed_in": "r²SCAN", "starting_structure": "a calculated one from the Alexandria database"}, "values": {"plasma_frequency_eV": 4.36, "rms_fermi_velocity_1e5_m_per_s": 5.49, "resistivity_times_mean_free_path_1e-16_ohm_m2": 15.2, "lowest_plasma_frequency_eV": 3.69, "highest_plasma_frequency_eV": 4.66, "resistivity_times_mean_free_path_along_best_axis_1e-16_ohm_m2": 12.5, "resistivity_times_mean_free_path_along_worst_axis_1e-16_ohm_m2": 27.1}, "ground_state": {"method": "r²SCAN", "program": "dft", "energy_above_hull_meV_per_atom": 80, "magnetic_order": "none"}, "notes_on_the_results": {"notes": ["The plasma frequency is 4.66 eV in the ab plane and 3.69 along c, with a root mean square of 4.36. On their own k-mesh, these sums have 0.56 states per eV and atom at the Fermi level.", "The resistivity times λ is 12.5 × 10⁻¹⁶ Ω m² in the ab plane and 27.1 along c, with a harmonic mean of 15.2."]}, "run_times": {"this_property": ["r²SCAN single point with band energies (10 atoms, 196 k-points, bands at 40 k-points): 25 s on 4 vCPUs (AMD EPYC).", "r²SCAN single point with band energies, 6 runs (10 atoms, 196 k-points): from 11 s (bands at 98 k-points) to 38 s (bands at 320 k-points) on 16 vCPUs, summing to 2.6 min.", "BoltzTraP2, band interpolation and Boltzmann transport, 4 runs (10 atoms, 7 bands): from 3 s (40 irreducible k-points) to 6 s (594 irreducible k-points) on 4 vCPUs (AMD EPYC), summing to 18 s.", "Together these used 45 vCPU-minutes."]}}